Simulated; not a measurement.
{"formula": "Ca4SnTe5", "space_group": "I4/mmm", "property": "dielectric response", "method": {"name": "r²SCAN perturbation theory for the field, and r²SCAN+rVV10 finite displacements for the vibrations, at 0 K", "program": "dft", "known_error": "In our tests against measurements, in r²SCAN, electronic permittivities of main-group and closed-shell compounds were typically 4% too high (65 crystals)."}, "notes": ["In our tests on crystals that have gaps under 1.5 eV and no Pb or Bi, the electronic permittivity was up to 40% off.", "The indices and the reflectance, at normal incidence, hold well below the gap and above the vibrations, and the polarisability is by Clausius and Mossotti's relation. A single permittivity is a mean over directions, and the single index and the reflectance follow from the mean electronic permittivity. The principal indices are listed lowest first, and the birefringence is their spread.", "Tensors have x along a and y in the plane of a and b, and a Born tensor is that of the atom at its site's listed position, with a row for each direction of the field. An element's sites are numbered in the structure's order.", "The listed frequencies are harmonic, at Γ and transverse, with each degenerate set given once. Stability away from Γ wasn't calculated.", "The values leave out spin–orbit coupling.", "The remaining notes are on the crystal's structure and ground state.", "Without spin–orbit coupling, a narrow gap in r²SCAN+rVV10 of a compound of Sb, Te, Hg or Tl can be too wide as well as too narrow.", "With spin–orbit coupling a gap in r²SCAN+rVV10 is usually too narrow, so it needn't be nearer the real one than the gap without."], "caution": "Some of these results are doubtful; see the notes after them.", "structure": {"cell": {"a": 4.487, "c": 31.831}, "sites": [["Ca", "4e", 0, 0, 0.2003], ["Ca", "4e", 0, 0, 0.3999], ["Sn", "2a", 0, 0, 0], ["Te", "2b", 0, 0, 0.5], ["Te", "4e", 0, 0, 0.1001], ["Te", "4e", 0, 0, 0.3]], "relaxed_in": "r²SCAN+rVV10", "starting_structure": "a calculated one from the Alexandria database"}, "values": {"static_permittivity": null, "electronic_permittivity": 10.9, "ionic_permittivity": null, "refractive_index": 3.31, "principal_refractive_indices": [2.699, 3.573, 3.573], "birefringence": 0.874, "reflectance_below_the_gap": 0.287, "electronic_polarisability_Å3_per_formula_unit": 58.8, "static_permittivity_tensor": null, "electronic_permittivity_tensor": [[12.8, 0, 0], [0, 12.8, 0], [0, 0, 7.29]], "born_charges_e": [{"site": "Ca1", "mean": 2.54, "tensor": [[2.38, 0, 0], [0, 2.38, 0], [0, 0, 2.84]]}, {"site": "Ca2", "mean": 2.14, "tensor": [[2.17, 0, 0], [0, 2.17, 0], [0, 0, 2.09]]}, {"site": "Sn", "mean": 5.94, "tensor": [[7.12, 0, 0], [0, 7.12, 0], [0, 0, 3.56]]}, {"site": "Te1", "mean": -5.18, "tensor": [[-6.91, 0, 0], [0, -6.91, 0], [0, 0, -1.71]]}, {"site": "Te2", "mean": -2.56, "tensor": [[-2.32, 0, 0], [0, -2.32, 0], [0, 0, -3.06]]}, {"site": "Te3", "mean": -2.49, "tensor": [[-2.34, 0, 0], [0, -2.34, 0], [0, 0, -2.79]]}], "infrared_active_frequencies_cm-1": [10, 33, 49, 70, 90, 106, 165, 165, 168, 181], "permittivity_that_each_adds": null, "other_optical_frequencies_cm-1": [36, 55, 91, 95, 166, 168, 170, 190], "highest_polar_longitudinal_frequency_cm-1": 215}, "ground_state": {"method": "r²SCAN+rVV10", "program": "dft", "energy_above_hull_meV_per_atom": 9, "magnetic_order": "none"}, "notes_on_the_results": {"notes": ["The least direct gap is only 0.84 eV in r²SCAN+rVV10, whose gaps are usually too narrow, so the electronic permittivity and the figures that grow with it may be too large. In our tests r²SCAN's ε∞ was 7% above measurement in GaAs, but 29% in Cu₂O, whose band edge has d states.", "The static permittivity is too unsure to count as a result. A polar vibration, at 10 cm⁻¹, is too near zero to tell whether the crystal would distort, since for such a vibration a real frequency under 20 cm⁻¹ can't be told from an imaginary one. As calculated, the static permittivity would be 1259 in the plane of a and b and 17.2 along c, with a mean of 845. The polar vibrations' mean frequency, weighted by what each adds and taken over inverse squares, is only roughly 10 cm⁻¹.", "The lowest optical vibration's kinetic energy is 66% Sn and 33% Te, and the highest one's 88% Ca and 12% Te.", "The structure's symmetry forbids piezoelectricity."]}, "run_times": {"this_property": ["r²SCAN+rVV10 finite-difference Γ-point phonons with their ground state, 2 runs (10 atoms): 78 s (81 k-points) and 3.8 min (288 k-points) on 16 vCPUs (Intel Xeon).", "r²SCAN DFPT permittivity and Born charges with their ground state (10 atoms, 81 k-points, 392-point k-mesh for the density and further k-points of its own for the field's response): 56 s on 16 vCPUs (AMD EPYC).", "Together these used 96 vCPU-minutes."]}}